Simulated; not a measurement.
{"formula": "Ca2Ag4GaAl3", "space_group": "P-4m2", "property": "orbital make-up of the electronic states", "method": {"name": "r²SCAN, with Löwdin's projections of the states", "program": "our DFT code", "known_error": "In our tests on 61 crystals, our DFT code and VASP agreed within 0.05 eV on a centre and 1 point on a share nine times in ten, but another choice of orbitals often changes a share by 10 to 60% of itself, and typically moves a centre by 0.1 eV, or by 0.3 for an early metal's d and 0.7 for a metal's p."}, "notes": ["Our DFT code projects the states on free atoms' orbitals, made orthogonal by Löwdin's method, and our own script averages over energy, so counts and shares are approximate.", "A shell's centre is the mean energy of the middle 80% of its filled states, over all its element's atoms, and its marks are the means around their 10% and 90% points. Its count includes its share of the bonds, so a formally empty shell has one too.", "Energies are from the Fermi level, and states are counted down to −12 eV, or −17 for Ga 4s, Ga 4p and Al 3p. A shell may have gaps between its marks, so its centre is a mean and needn't be a level. Weight in a distant band can pull a mark far out, and the centre too.", "Densities of states are of both spins, and are converged to about 5%, except beside narrow peaks and in dips. Those at the Fermi level are averaged over about 0.1 eV, so beside a steep edge they take in its tail.", "The rest of the states lies in shells that aren't named, such as most elements' outer s, or in no orbital, as between the atoms. Most metals' empty p shells aren't projected on, so their neighbours' counts and shares take in part of that weight.", "The empty d shell of Ca is projected on for the shares, and not for the counts.", "The d shell of Ca is wide enough to take in part of the neighbours' states, so its weight at the Fermi level can be too high."], "values": {"filled_shells": {"Ag 4d": {"electrons_per_atom": 9.7, "centre_eV": -5.56, "lower_mark_eV": -6.4, "upper_mark_eV": -4.6}, "Ga 4s": {"electrons_per_atom": 1.3, "centre_eV": -6.29, "lower_mark_eV": -8.7, "upper_mark_eV": -1.8}, "Ga 4p": {"electrons_per_atom": 2.6, "centre_eV": -2.78, "lower_mark_eV": -6.6, "upper_mark_eV": -0.4}, "Al 3p": {"electrons_per_atom": 2.6, "centre_eV": -2.51, "lower_mark_eV": -6.2, "upper_mark_eV": -0.3}}, "states_at_the_fermi_level_per_eV_per_atom": 0.43, "mean_states_per_eV_per_atom_in_ranges_from_the_fermi_level": {"−1.5 to 0 eV": 0.43, "−0.3 to 0 eV": 0.45, "0 to 0.3 eV": 0.43, "0 to 1.5 eV": 0.37}, "shares_at_the_fermi_level_percent": {"Al 3p": 46, "Ca 3d": 21, "Ga 4p": 11, "Ag 4d": 6, "Ga 4s": 1, "the rest": 15}, "states_at_the_fermi_level_per_eV_per_atom_of_its_element": {"Ca 3d": 0.46, "Ag 4d": 0.066, "Ga 4s": 0.046, "Ga 4p": 0.47, "Al 3p": 0.66}}, "structure": {"cell": {"a": 4.326, "c": 11.011}, "sites": [["Ca", "2g", 0, 0.5, 0.2534], ["Ag", "1a", 0, 0, 0], ["Ag", "1b", 0.5, 0.5, 0], ["Ag", "2g", 0, 0.5, 0.6374], ["Ga", "1c", 0.5, 0.5, 0.5], ["Al", "1d", 0, 0, 0.5], ["Al", "2g", 0, 0.5, 0.8683]], "relaxed_in": "r²SCAN", "starting_structure": "a calculated one from the Alexandria database"}, "ground_state": {"method": "r²SCAN", "program": "our DFT code", "energy_above_hull_meV_per_atom": 86, "magnetic_order": "none"}, "notes_on_the_results": {"notes": ["Within 1.5 eV of the Fermi level the density of states, per eV and atom and averaged over about 0.1 eV, is highest (0.51) at −0.45 eV. Within 1.5 eV of the Fermi level it is lowest (0.29) at +1.20 eV."]}, "run_times": {"this_property": ["Our DFT code, r²SCAN single point with density of states, 2 runs (10 atoms, 256 k-points, 1,350-point k-mesh for the density of states): 26 to 29 s each on 16 vCPUs (AMD EPYC).", "Of these, the runs added for the analysis of the shells (methods run: r²SCAN) used 6.9 vCPU-minutes.", "Of these, the runs added for the analysis of the Fermi level (methods run: r²SCAN) used 7.7 vCPU-minutes.", "A calculation may also rest on runs that weren't added for it."]}}